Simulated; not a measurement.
{"formula": "Sc3ZrGa12", "space_group": "P4/mmm", "property": "electric field gradients and quadrupole couplings", "method": {"name": "r²SCAN", "program": "dft", "known_error": "In our tests on 74 crystals, 83 quadrupole couplings of various elements lay typically 10% from the measured ones, and within 25% four times in five, though small ones can be far off."}, "notes": ["The gradients are for atoms at rest. Vzz is the tensor's principal value of largest size. A coupling is the size of eQVzz/h, for the isotope's tabulated quadrupole moment Q (Stone, IAEA, INDC(NDS)-0833, 2021). A site's number counts its element's sites in the structure's order."], "caution": "Some of these results are doubtful; see the notes after them.", "structure": {"cell": {"a": 4.076, "c": 16.315}, "sites": [["Sc", "1a", 0, 0, 0], ["Sc", "2g", 0, 0, 0.2501], ["Zr", "1b", 0, 0, 0.5], ["Ga", "1c", 0.5, 0.5, 0], ["Ga", "1d", 0.5, 0.5, 0.5], ["Ga", "2h", 0.5, 0.5, 0.2497], ["Ga", "4i", 0, 0.5, 0.1247], ["Ga", "4i", 0, 0.5, 0.373]], "relaxed_in": "r²SCAN", "starting_structure": "a guess, made by putting other elements into another crystal's structure, and relaxing or resizing it with learned potentials"}, "values": {"sites": {"Sc1": {"Vzz_1e21_V_per_m2": null}, "Sc2": {"Vzz_1e21_V_per_m2": 0.2, "asymmetry": 0.0, "isotope": "45Sc", "quadrupole_coupling_size_MHz": 1.06, "highest_NQR_line_MHz": 0.228}, "Zr": {"Vzz_1e21_V_per_m2": -0.96, "asymmetry": 0.0, "isotope": "91Zr", "quadrupole_coupling_size_MHz": 4.09, "highest_NQR_line_MHz": 1.23}, "Ga1": {"Vzz_1e21_V_per_m2": 6.75, "asymmetry": 0.0, "Vzz_axis": "along c", "isotope": "69Ga", "quadrupole_coupling_size_MHz": 27.9, "highest_NQR_line_MHz": 13.9}, "Ga2": {"Vzz_1e21_V_per_m2": 8.36, "asymmetry": 0.0, "Vzz_axis": "along c", "isotope": "69Ga", "quadrupole_coupling_size_MHz": 34.6, "highest_NQR_line_MHz": 17.3}, "Ga3": {"Vzz_1e21_V_per_m2": 6.47, "asymmetry": 0.0, "Vzz_axis": "along c", "isotope": "69Ga", "quadrupole_coupling_size_MHz": 26.8, "highest_NQR_line_MHz": 13.4}, "Ga4": {"Vzz_1e21_V_per_m2": 6.76, "asymmetry": 0.02, "Vzz_axis": "at right angles to c", "isotope": "69Ga", "quadrupole_coupling_size_MHz": 27.9, "highest_NQR_line_MHz": 14.0}, "Ga5": {"Vzz_1e21_V_per_m2": 7.18, "asymmetry": 0.02, "Vzz_axis": "at right angles to c", "isotope": "69Ga", "quadrupole_coupling_size_MHz": 29.7, "highest_NQR_line_MHz": 14.8}}}, "ground_state": {"method": "r²SCAN", "program": "dft", "energy_above_hull_meV_per_atom": 6, "magnetic_order": "none"}, "notes_on_the_results": {"notes": ["In 10²¹ V/m², Vzz comes out as −0.02 (asymmetry 0.00) at Sc1. That isn't given as a value, since it changes much with the k-points.", "By Löwdin's projections, Ga2's p orbital along the axis of Vzz holds 0.57 electrons, and the two across it 0.75 each on average; Ga4's p orbital along the axis of Vzz holds 0.59 electrons, and the two across it 0.76 each on average; Ga5's p orbital along the axis of Vzz holds 0.59 electrons, and the two across it 0.76 each on average. These counts move charge from anions to cations, so they compare only between sites with like neighbours, and to about 0.03 electron. In our tests an imbalance of under 0.2 electron followed the gradient poorly.", "At Sc2 and Zr, a coarser mesh of k-points may change the gradient by up to a quarter, or by 0.04 × 10²¹ V/m² where it is small."]}, "run_times": {"this_property": ["r²SCAN single point with electric field gradients (16 atoms, 676 k-points): 14 s on 16 vCPUs (AMD EPYC).", "r²SCAN single point with electric field gradients (16 atoms, 324 k-points): 27 s on 4 vCPUs (AMD EPYC).", "r²SCAN single point (16 atoms, 768 k-points): 30 s on 16 vCPUs (AMD EPYC).", "Together these used 14 vCPU-minutes."]}}